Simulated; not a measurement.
{"property": "capture of carriers at a defect's level", "host": "silicon", "formula": "Si", "space_group": "Fd-3m", "defect": "an interstitial Cl", "symbol": "Cl_i", "level": "(+1/0)", "series": ["Capture at the levels of Cl_i in silicon", "Capture at the (+1/0) level of Cl_i in silicon, alone and with a neighbouring defect", "Capture at the (+1/0) level of interstitials in silicon", "Capture at the (+1/0) level of interstitial Cl, in several hosts"], "method": "Every value is calculated by DFT, and not measured, in our plane-wave PAW DFT code. Each is under its method's name: the screened hybrid HSE06; DD-r²SCAN, which is r²SCAN with a share of 1/ε∞ = 0.089 of unscreened exact exchange; the middle-range hybrid HISS; or plain r²SCAN, whose gap is too narrow. The cell has 216 sites, on r²SCAN's lattice, with a shifted 2×2×2 k-mesh and smooth cutoffs centred on 390 eV (HSE06 and HISS) and 360 eV (DD-r²SCAN and r²SCAN). Each charge's start came from a search of many sites, shapes and spins in r²SCAN and HSE06, on an earlier build. HSE06 relaxed those starts. To find two states that a downhill path joins, one charge's structure is then given the other charge and relaxed. Each method relaxed both states at those spins, and followed each along the line through the minima, with closed shells kept unpolarised. Lower electronic states were searched for at both minima's structures, and not at the other points. The points take a looser SCF tolerance than the default, which moved a test's energy by under 0.2 meV. Where the carrier leaves its orbital on the defect, the difference of the two curves is extended as a straight line. Levels have Kumagai and Oba's correction (Phys. Rev. B 89, 195205), and count from that method's own band edges. Cross-sections follow Alkauskas, Yan and Van de Walle (Phys. Rev. B 90, 075202), on each method's anharmonic curves. All take HSE06's electron–phonon coupling with the bands within 26 meV of the edge, uncorrected for the cell's charge, and a point charge's Sommerfeld factor at HSE06's harmonic mean mass. That analysis is by our own code. There is no spin–orbit coupling, dispersion term, vibrational entropy or narrowing of the gap by vibrations.", "lab_check": {"result": "This kind missed most of the marks that were set before it was compared with measurements. Only its levels passed. The figures are HSE06's, mostly for Si, Ge and GaN, and no gate oxide or silicon nitride was checked.", "levels": "Passed in HSE06 and DD-r²SCAN, and missed in the other two. 55 of 57 were found, and missed by 0.13 eV on average (10% of the gap), and by up to 0.67. DD-r²SCAN's missed by 0.13, HISS's by 0.18 and r²SCAN's by 0.28. Differences within a host missed by 0.14 eV, which is 90% of their mean size, though those over 0.2 eV had the right sign in 93% of pairs. The only three in oxides (Ga₂O₃ and ZnO) were all about 0.4 eV too shallow (34 to 71% of their depth). HSE06's gaps of GaN and AlN are 8% too narrow, and the other hybrids' 5 to 16% too wide. Oxides' gaps may be further off.", "relaxation_energies": "Missed. 20 were too large by 0.17 eV on average (53% of the measured mean), as an offset and not a factor, and the other hybrids' were larger still. In GaN about 0.07 eV of that comes from how the measured ones are defined. Changes within a host were good to 28%, and those over 0.1 eV had the right sign in 96% of pairs. Ten phonon energies were 37% too low, largely as they leave out the ions beyond the cell.", "light": "Missed. All 16 energies were too low, by 0.45 eV on average (17%; DD-r²SCAN's missed by 12% and HISS's by 11%) and by up to 1.3 in ZnO, though changes over 0.2 eV within a host all had the right sign. Ten widths in GaN were within 11% on average, but their order was unreliable.", "cross_sections": "Missed badly. 30 of 44 got a value. The 16 that release under three times their relaxation energy were off by a median factor of 10, and by up to 10⁵. The other 14 were off by a median factor of about 6,000, and by up to 10¹⁰ or more, nearly all too low, as were all 7 at attractive centres.", "barriers": "Missed. The cross-sections' own had a value for only 11, which missed by 0.02 eV on average, or as much as their size. Of the 16 classical barriers on the curves, 8 were under 0.1 eV, and the rest were 0.12 to 2.3 eV. So a high barrier or a small cross-section here doesn't show that the real capture is slow."}, "known_error": "A random sample, of 69 levels of 25 defects, was repeated in HSE06 in a cell about twice as large, at one k-point. In gaps over 2 eV the levels moved by 0.3% of the gap on average, the relaxation energies by 1.5% of their mean and the barriers by 5% of theirs. In narrower gaps those were 1.3%, 7% and 27%, the last mostly in a few cases. Cross-sections typically moved under twofold, but at worst by over 10⁵ (in Ge). By the later, fuller set of those repeats, about one in nine distances between the minima, and one in seven Huang–Rhys factors, moved by 10% or more. Searching 26 crossings in all coordinates changed their barriers by about 20% of their mean, and lowered 5 by over 0.1 eV. In a small cell, VASP's HSE06 repeated 172 sums of the two relaxation energies to 0.3% of their mean in the wider gaps, and to 0.5% in the narrower. In one more it ended in another electronic state, and was 55% higher. A barrier that rests on an extended curve is rough. Searching 61 defects again, with three times the random moves, found a lower state at 7 of their 183 stable charges (4%).", "definitions": "Q is the mass-weighted distance along the straight line from the higher charge's minimum (x = 0) to the lower's (x = 1). A charge's relaxation energy is its energy at the other's structure above its own minimum. Its phonon energy is from the cell's curvature along Q about that minimum, and its Huang–Rhys factor counts the phonons in its relaxation. A barrier on the curves is the least classical energy at which the two states meet, with the carrier at its band's edge. Tunnelling or a crossing off the line can make a real activation energy far lower, and a repulsive centre's field adds to it. Marcus's is (released − λ)²/4λ, for the mean relaxation energy λ, where the two are within twofold. A capture is inverted if it releases more than the final charge's relaxation energy. Light's energies are vertical ones, between the level and that band's edge. They're given where they lie in the gap and both charges keep the carrier on the defect, and don't show that it glows. A width is at half height, for a Gaussian. It takes one vibration along the line for all those in the cell, and so is narrower than they would give wherever soft and stiff ones both take part. A cross-section is for direct capture by many phonons alone, into one final structure, and is the coefficient over √(3kT/m), with the density-of-states mass. It leaves out capture through excited or hydrogen-like states, other vibrations, Auger capture and light, so a real one can be far larger. The carrier is taken to be in its band, though many oxides trap holes by themselves. A host's atom between the sites, with an empty site beside it, has sometimes just swung aside by about 1 Å, with its bonds whole. A small v is a vacancy.", "notes_with_values_in_HSE06_unless_they_name_another_method": ["Some of these results are doubtful; see the notes after them."], "band_gap_eV": {"HSE06": 1.14, "DD-r²SCAN": 1.15, "HISS": 1.42, "r²SCAN": 0.77}, "level_above_valence_band_eV": {"HSE06": 1.07, "DD-r²SCAN": 1.02, "HISS": 1.37, "r²SCAN": 0.73}, "distance_between_the_minima_u½Å": {"HSE06": 0.58, "DD-r²SCAN": 1.23, "HISS": 0.51, "r²SCAN": 0.5}, "longest_move_of_an_atom_Å": {"HSE06": 0.05, "DD-r²SCAN": 0.17, "HISS": 0.04, "r²SCAN": 0.04}, "states": [{"charge": 1, "net_spin_μB": 0, "structure_in_HSE06": "One Cl lies between the sites, with 2 Si at 2.14 Å. Of the host's other atoms, these have drawn apart: Si–Si from 2.36 to 3.95 Å.", "relaxation_energy_eV": {"HSE06": 0.03, "DD-r²SCAN": 0.11, "HISS": 0.03, "r²SCAN": 0.02}, "phonon_energy_meV": {"HSE06": 28, "DD-r²SCAN": 26, "HISS": 30, "r²SCAN": 28}, "Huang_Rhys_factor": {"HSE06": 1.1, "DD-r²SCAN": 4.2, "HISS": 0.91, "r²SCAN": 0.84}}, {"charge": 0, "net_spin_μB": 1, "structure_in_HSE06": "One Cl lies between the sites, with 2 Si at 2.17 Å. Of the host's other atoms, these have drawn apart: Si–Si from 2.36 to 4.04 Å.", "relaxation_is_a_rough_one_from_an_extended_curve_in": "DD-r²SCAN", "relaxation_energy_eV": {"HSE06": 0.02, "DD-r²SCAN": 0.03, "HISS": 0.02, "r²SCAN": 0.02}, "phonon_energy_meV": {"HSE06": 23, "DD-r²SCAN": 13, "HISS": 24, "r²SCAN": 24}, "Huang_Rhys_factor": {"HSE06": 0.96, "DD-r²SCAN": 2.5, "HISS": 0.78, "r²SCAN": 0.74}}], "electron_capture": {"reaction": "Cl_i(+1) + e⁻ → Cl_i(0)", "centre": "attractive", "energy_released_eV": {"HSE06": 0.07, "DD-r²SCAN": 0.12, "HISS": 0.05, "r²SCAN": 0.05}, "barrier_rests_on_an_extended_curve_in": "HSE06, DD-r²SCAN, HISS and r²SCAN", "barrier_on_the_curves_eV": {"HSE06": 0.03, "DD-r²SCAN": 0.11, "HISS": 0.02, "r²SCAN": 0.01}, "Marcus's_barrier_eV": {"HSE06": 0.01, "HISS": 0.01, "r²SCAN": 0.01}, "absorbed_light_that_frees_the_carrier_eV": {"HSE06": 0.1, "DD-r²SCAN": 0.23, "HISS": 0.08, "r²SCAN": 0.07}, "doubts_on_the_cross_section": "With the coupling at Cl_i(+1) instead, HSE06 gives 1.8e-14 cm². A value over 1.3e-13 cm² passes what s-wave scattering allows at 300 K, so it only shows that the capture is very fast.", "direct_multiphonon_cross_section_at_300_K_cm²": {"HSE06": 3e-13, "DD-r²SCAN": 2e-13, "HISS": 2.8e-13, "r²SCAN": 3e-13}, "its_range_among_the_hybrids_in_decades": 0.2, "in_HSE06": {"coupling_eV_per_u½Å": 0.064, "coupling_taken_at": "Cl_i(0)", "Sommerfeld_factor_at_300_K": 7.4, "coefficient_at_300_K_cm³_per_s": 6.2e-06, "cross_section_cm²": {"150 K": 4.9e-13, "450 K": 2.3e-13}, "its_activation_energy_near_300_K_eV": -0.02}}, "hole_capture": {"reaction": "Cl_i(0) + h⁺ → Cl_i(+1)", "centre": "neutral", "energy_released_eV": {"HSE06": 1.07, "DD-r²SCAN": 1.02, "HISS": 1.37, "r²SCAN": 0.73}, "barrier_rests_on_an_extended_curve_in": "HSE06, DD-r²SCAN, HISS and r²SCAN", "barrier_on_the_curves_eV": {"HSE06": "over 2.5", "DD-r²SCAN": "0.8 to 1.2, by where the extension begins", "HISS": "over 2.5", "r²SCAN": "1.6 to over 2.5, by where the extension begins"}, "Marcus's_barrier_eV": {"HSE06": "over 2.5", "HISS": "over 2.5", "r²SCAN": "over 2.5"}, "emitted_light_eV": {"HSE06": 1.04, "DD-r²SCAN": 0.92, "HISS": 1.34, "r²SCAN": 0.7}, "its_width_at_0_K_eV": {"HSE06": 0.08, "DD-r²SCAN": 0.16, "HISS": 0.07, "r²SCAN": 0.07}, "absorbed_light_that_frees_the_carrier_eV": {"HSE06": 1.1, "HISS": 1.39, "r²SCAN": 0.75}, "doubts_on_the_cross_section": "In HSE06 the capture releases over three times its relaxation energy, where one vibration gives far too little, and other routes usually take over.", "direct_multiphonon_cross_section_at_300_K_cm²": {"HSE06": "under 1e-24", "HISS": "under 1e-24"}, "in_HSE06": {"coupling_eV_per_u½Å": 0.0013, "coupling_taken_at": "Cl_i(+1)", "Sommerfeld_factor_at_300_K": 1.0}}, "agreement_between_methods": {"the_level_lies": {"in the gap's upper half": "HSE06, DD-r²SCAN, HISS and r²SCAN"}, "the_lower_barrier_on_the_curves_is": {"the electron's": "HSE06 and HISS"}, "the_electron's_capture_is": {"inverted": "HSE06, DD-r²SCAN, HISS and r²SCAN"}, "the_hole's_capture_is": {"inverted": "HSE06, DD-r²SCAN, HISS and r²SCAN"}, "range_of_λ_among_the_hybrids_as_percent_of_its_mean": 117}, "atoms_in_HSE06": {"orbital_that_takes_the_carrier": "By Löwdin's projections at x = 0.5 and one k-point, which can make like atoms differ, it has 9% on Si1 (mostly p) and 8% on Si2 (mostly p), and 27% on the half of the atoms that is furthest from the defect.", "bonds_and_near_distances_that_change_most_Å_from_+1_to_0": ["Si2–Cl1 2.142 → 2.174", "Si1–Cl1 2.141 → 2.169", "Si6–Si3 2.394 → 2.382", "Si4–Si5 2.394 → 2.383", "Si9–Si3 2.375 → 2.367", "Si7–Si8 2.373 → 2.365"], "columns": "atom | place at x = 0, in Å from the defect's middle | move to x = 1, in Å | moments at x = 0 and 1, in μB", "nearest_atoms": ["Cl1 | 0.00 0.00 0.00 | 0.02 -0.01 0.03 | 0.00 0.01", "Si1 | 1.72 -1.16 -0.55 | 0.02 -0.02 -0.03 | 0.00 0.07", "Si2 | -0.55 1.15 1.72 | -0.03 0.03 0.03 | 0.00 0.08", "Si3 | -1.69 2.27 -0.03 | 0.01 -0.01 -0.02 | 0.00 0.02", "Si4 | -0.04 -2.27 -1.69 | -0.02 0.01 0.01 | 0.00 0.02", "Si5 | -1.44 -0.70 -2.82 | -0.01 0.00 0.00 | 0.00 0.01", "Si6 | -2.83 0.69 -1.44 | 0.00 0.00 -0.01 | 0.00 0.01", "Si7 | 2.77 0.64 -1.60 | -0.01 0.01 0.00 | 0.00 0.02", "Si8 | 1.24 2.00 -2.80 | 0.00 0.01 0.00 | 0.00 0.01", "Si9 | -0.13 3.39 -1.42 | 0.00 0.00 -0.01 | 0.00 0.01"]}, "curves_in_HSE06": {"columns": "x | Q in u½Å | the cell's energy in eV above its own minimum, of Cl_i(+1) | of Cl_i(0). Brackets mark a point that the curve leaves out, as one charge's electrons are changing their state there or before it, and a dash one that wasn't obtained.", "points": ["-8.61 | -4.98 | 2.593 | (2.729)", "-6.37 | -3.69 | 1.404 | (1.539)", "-4.25 | -2.46 | 0.610 | (0.731)", "-2.11 | -1.22 | 0.146 | (0.235)", "0.00 | 0.00 | 0.000 | 0.022", "0.25 | 0.14 | 0.002 | 0.012", "0.50 | 0.29 | 0.008 | 0.005", "0.75 | 0.43 | 0.018 | 0.001", "1.00 | 0.58 | 0.032 | 0.000", "3.52 | 2.04 | 0.372 | 0.136", "6.28 | 3.64 | 1.120 | 0.607", "8.98 | 5.20 | (2.175) | 1.398", "11.86 | 6.87 | – | 2.593"]}, "host_crystal": {"primitive_cell_Å": ["0.0000 2.7221 -2.7221", "-2.7221 -2.7221 0.0000", "0.0000 2.7221 2.7221"], "supercell_matrix": [[-3, -6, -3], [-3, 0, 3], [-3, 0, -3]], "nearest_image_Å": 16.3, "means_over_directions_in_HSE06": {"optical_permittivity": 11.22, "static_permittivity": 11.2}, "masses_of_one_band_and_valley_in_HSE06": {"electron": {"density_of_states": 0.32, "harmonic_mean": 0.26}, "hole": {"density_of_states": 0.57, "harmonic_mean": 0.22}}}, "notes_on_the_results": {"notes_with_values_in_HSE06_unless_they_name_another_method": ["In HSE06, HISS and r²SCAN the carrier's orbital reaches across much of the cell, so its values may depend on the cell's size."]}, "run_times": ["HSE06 relaxation and search for lower electronic states in our DFT code, 3 runs (217 atoms): 36 to 57 s each on one H200.", "HSE06 in our DFT code: both charges' relaxations, the points of both curves, and the searches for lower electronic states (217 atoms): 340 s on one H200.", "HSE06 relaxation of the perfect supercell, and band edges in the primitive cell, in our DFT code (216 atoms): 16 s on one H200.", "HSE06 electron–phonon couplings with the band edges in our DFT code (217 atoms): 331 s on one H200.", "DD-r²SCAN in our DFT code: both charges' relaxations, the points of both curves, and the searches for lower electronic states (217 atoms): 475 s on one H200.", "DD-r²SCAN relaxation of the perfect supercell, and band edges in the primitive cell, in our DFT code (216 atoms): 19 s on one H200.", "HISS in our DFT code: both charges' relaxations, the points of both curves, and the searches for lower electronic states (217 atoms): 471 s on one H200.", "HISS relaxation of the perfect supercell, and band edges in the primitive cell, in our DFT code (216 atoms): 29 s on one H200.", "r²SCAN in our DFT code: both charges' relaxations, the points of both curves, and the searches for lower electronic states (217 atoms): 2,534 s on 32 vCPUs (AMD EPYC).", "r²SCAN relaxation of the perfect supercell, and band edges in the primitive cell, in our DFT code (216 atoms): 34 s on 32 vCPUs (AMD EPYC)."]}